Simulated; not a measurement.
{"formula": "BaIr2P2", "space_group": "I4/mmm", "property": "surface energy and work function", "of": {"face": "(1 0 3)", "termination": "Ir, with P at 0.58 Å beneath it as cut"}, "method": {"name": "r²SCAN on a slab", "program": "dft", "known_error": "In our r²SCAN tests, work functions were 0.2 eV too low on average and up to 0.7 (37 faces of 16 crystals), and five elements' mean surface energies within 21% of measurement; compounds' are untested."}, "notes": ["The surface stress is rough: in our test on one face of a metal, it went from 0.8 to 1.9 N/m with the mesh and the thickness.", "The cut breaks 11.6 Ba–P (3.39 Å), 5.8 Ir–Ir (2.80 Å) and 5.8 Ir–P (2.36 Å) bonds per nm², for the two new faces together.", "The slab is bare and stoichiometric. A learned potential (PET-OMat) chose its cut and starting positions, from which r²SCAN relaxed it. A reconstruction may have been missed, and no other thickness was tried.", "The values leave out spin–orbit coupling.", "The remaining notes are on the crystal's structure and ground state.", "A real form can lie above another if it is made at high pressure or temperature. DFT can also misrank two forms, as r²SCAN puts rutile above anatase, and hcp Co above bcc."], "caution": "Some of these results are doubtful; see the notes after them.", "values": {"surface_energy_J_per_m2": 0.83, "work_function_eV": 3.75, "tensile_surface_stress_averaged_over_directions_N_per_m": -0.2, "outer_atoms_move_out_from_slab_middle_A": {"Ir": -0.41}}, "structure": {"cell": {"a": 3.958, "c": 12.758}, "sites": [["Ba", "2a", 0, 0, 0], ["Ir", "4d", 0, 0.5, 0.25], ["P", "4e", 0, 0, 0.3504]], "relaxed_in": "r²SCAN", "starting_structure": "a measured one from the Crystallography Open Database", "slab": {"atoms": 25, "thickness_A": 14.5, "surface_cell": {"a": 3.96, "b": 8.94, "gamma": 102.8}}}, "ground_state": {"method": "r²SCAN", "program": "dft", "energy_above_hull_meV_per_atom": 28, "magnetic_order": "none"}, "notes_on_the_results": {"notes": ["Those differ slightly, which adds to the error of any difference between the runs, and can by itself fail a check.", "The remaining notes are on the crystal's structure and ground state.", "The crystal lies 28 meV per atom above another structure of this formula, one from Alexandria in space group C2/c."]}, "run_times": {"this_property": ["The learned potential PET-OMat, first guess at the structure, which DFT may not use (5 atoms): 7 s on 4 vCPUs (AMD EPYC).", "The learned potential PET-OMat, screening and relaxations of candidate slabs, 3 runs (at most 112 atoms): from 48 s (1 face) to 3.4 min (12 faces) on 16 vCPUs (AMD EPYC), summing to 5.4 min.", "r²SCAN relaxation in a fixed cell, 4 runs (cell with vacuum): from 17 s (20 atoms, 49 k-points, 6 steps) to 75 s (40 atoms, 30 k-points, 9 steps) on 16 vCPUs (AMD EPYC), summing to 3.3 min.", "r²SCAN single point (20 atoms, 100 k-points, cell with vacuum): 25 s on 16 vCPUs (AMD EPYC).", "r²SCAN single point, 5 runs: from 21 s (10 atoms, 1,100 k-points) to 72 s (40 atoms, 56 k-points, cell with vacuum) on 16 vCPUs (AMD EPYC), summing to 3.5 min.", "r²SCAN single point, 2 runs (5 atoms): 58 s (2,016 k-points) and 68 s (2,254 k-points) on 4 vCPUs (AMD EPYC).", "Together these used 3.5 vCPU-hours.", "These runs were for 4 cuts of its faces together."]}}